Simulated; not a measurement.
{"formula": "C14H4Br10", "space_group": "P-1", "property": "spin–orbit splittings at the band edges", "method": {"name": "r²SCAN with spin–orbit coupling", "program": "dft", "known_error": "In our tests on 11 semiconductors with no atom heavier than tellurium, r²SCAN's split-off energies were typically 5% under the measured ones (in Carrier and Wei, arXiv:cond-mat/0403409), while its gaps are usually too narrow, and its spin splittings have had only one test against measurement (Sakano et al., arXiv:1205.3005)."}, "notes": ["The bands, and so the gap, were made self-consistent with spin–orbit coupling, with no atom moved.", "The crystal has an inversion, which with time reversal keeps every level twofold, so no band's spins are split.", "Coordinates of k are in the reciprocal axes of the conventional cell.", "The remaining notes are on the crystal's structure and ground state.", "In a crystal of molecules, the gap in r²SCAN+rVV10 was typically 35 to 45% narrower than by G₀W₀ in our tests."], "structure": {"cell": {"a": 7.646, "b": 7.891, "c": 9.04, "alpha": 94.2, "beta": 106.74, "gamma": 111.52}, "sites": [["C", "2i", 0.0525, 0.4332, -0.0017], ["C", "2i", 0.0903, 0.7659, 0.0775], ["C", "2i", 0.1432, 0.8367, 0.2384], ["C", "2i", 0.174, 0.892, 0.9897], ["C", "2i", 0.2673, 0.0229, 0.3083], ["C", "2i", 0.3004, 0.0782, 0.057], ["C", "2i", 0.3459, 0.1447, 0.2168], ["H", "2i", 0.1392, 0.4377, 0.119], ["H", "2i", 0.1569, 0.4813, 0.9344], ["Br", "2i", 0.0403, 0.6749, 0.3655], ["Br", "2i", 0.1161, 0.8088, 0.7733], ["Br", "2i", 0.3224, 0.1102, 0.5228], ["Br", "2i", 0.4063, 0.2431, 0.9334], ["Br", "2i", 0.4922, 0.6032, 0.6908]], "relaxed_in": "r²SCAN+rVV10", "starting_structure": "a measured one from the Crystallography Open Database"}, "values": {"r²SCAN_gap_without_the_coupling_eV": 2.67, "r²SCAN_gap_with_the_coupling_eV": 2.66, "valence_top_at": "zone-boundary point k = (0.5, −0.5, 0)", "conduction_bottom_at": "Γ", "valence_spin_splitting_meV": 0, "valence_spin_splitting_coefficient_α_eV_Å": 0, "conduction_spin_splitting_meV": 0, "conduction_spin_splitting_coefficient_α_eV_Å": 0}, "ground_state": {"method": "r²SCAN+rVV10", "program": "dft", "energy_above_hull_meV_per_atom": 210, "magnetic_order": "none"}, "notes_on_the_results": {"notes": ["Without the coupling, neither edge is a threefold level that lies clear of the other bands, so no split-off energy is given."]}, "run_times": {"this_property": ["r²SCAN single point, 2 runs (28 atoms): 7 s (3×3×3 k-mesh) and 14 s (100 k-points) on 16 vCPUs (AMD EPYC).", "r²SCAN single point with band energies, 3 runs (28 atoms, 3×3×3 k-mesh): from 6 s (bands at 15 k-points) to 17 s (bands at 107 k-points) on 16 vCPUs (AMD EPYC), summing to 35 s.", "r²SCAN+SOC single point with band energies (28 atoms, 3×3×3 k-mesh, with a search for the band edges over many further k-points): 25 s on 16 vCPUs (Intel Xeon).", "Together these used 22 vCPU-minutes."]}}